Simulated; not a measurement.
{"formula": "Y8CoAu2", "space_group": "C2/m", "property": "relaxed structure and formation energy", "method": {"name": "r²SCAN", "program": "our DFT code", "known_error": "On magnetic metals in our tests, it missed measured formation enthalpies by 0.08 eV per atom and volumes by 2% on average. Its competing phases and elements may have used any of our builds. Put on one zero, their energies agreed within 0.13 meV per atom in nine of ten, but about one magnetic run in fifty ended in another state."}, "notes": ["A learned potential took the relaxation's first steps, and DFT finished it. No distortion of lower symmetry was looked for, except any that an order of spins or orbitals brings, so the crystal may be unstable against one.", "The values with spin–orbit coupling rest on a further run, with no atom moved and the spins started along c. All the others leave it out. In our tests on six compounds, our DFT code and VASP differed by 0.01 eV per atom on average in the coupling's effect on the formation energy.", "The hull is built from a list of measured and predicted phases of these elements, in the same method. Most of those were relaxed by a learned potential and then loosely by DFT, which in a few left the potential's cell as it was.", "In our tests the cohesive energies of 22 transition metals missed by 0.4 eV per atom on average, and a compound carries its elements' errors in proportion.", "The states at the Fermi level are averaged over about 0.1 eV.", "A label such as Y1 counts that element's sites, in the structure's order.", "The formation energy is relative to hcp Y (ferromagnetic in r²SCAN, unlike the real metal; the moments lower that metal by about 40 meV per Y atom), ferromagnetic fcc Co (lower in r²SCAN than its usual form) and fcc Au.", "Our list of phases has no other structure of this formula, so none was compared.", "r²SCAN puts the magnetic metals Cr, Fe and Co too low in energy beside many of their compounds, so one that has been made can seem unstable, most of all where that element is among its competing phases. In our tests, the formation energies of CoSb, Co₂P, Zr₂Co, HfCo₂, FeGe, FeSi and Cr₃Si lay about 0.1 to 0.2 eV per atom above measured ones, but those of Pt's alloys with Cr or Fe (CrPt₃, FePt, FePt₃ and Fe₃Pt) lay about as far below.", "r²SCAN can give a metal moments that are too large, or that the real one lacks, and can choose the wrong order."], "caution": "Some of these results are doubtful; see the notes after them.", "values": {"formation_energy_eV_per_atom": -0.367, "energy_above_hull_meV_per_atom": 41, "cohesive_energy_eV_per_atom": 4.42, "band_gap_eV": 0.0, "states_at_fermi_level_per_eV_per_atom": 0.68, "unenhanced_sommerfeld_coefficient_mJ_per_K2_per_mol_of_atoms": 1.59, "density_g_per_cm3": 6.58, "volume_Å3_per_atom": 26.7, "magnetic_order": "antiferromagnetic", "kind_of_order_is_decided_in_this_method": false, "net_moment_μB_per_formula_unit": 0.0, "formation_energy_with_spin_orbit_eV_per_atom": -0.386, "band_gap_with_spin_orbit_eV": 0.0, "states_at_fermi_level_with_spin_orbit_per_eV_per_atom": 0.68, "dimensions_of_bonding": 3, "is_polar": false, "nearest_neighbours_Å": {"Y–Au": 2.85, "Y–Co": 2.9}, "neighbours": {"Y1": "1 Co at 2.95 Å, 2 Au at 3.36 Å and 10 Y at 3.41 to 3.85 Å", "Y2": "3 Au (1 at 2.89 and 2 at 3.17 Å), 1 Co at 2.90 Å and 7 Y at 3.42 to 3.76 Å", "Y3": "3 Au (1 at 2.85 and 2 at 3.29 Å) and 6 Y at 3.42 to 3.58 Å", "Y4": "1 Au at 2.92 Å, 2 Co at 3.06 Å and 10 Y at 3.31 to 3.93 Å", "Co": "8 Y (2 at 2.90, 2 at 2.95 and 4 at 3.06 Å) [cube]", "Au": "9 Y at 2.85 to 3.36 Å"}, "lowest_mixture_of_other_formulas": [{"formula": "Y2Au", "space_group": "Pnma", "share_of_atoms": 0.545, "formation_energy_eV_per_atom": -0.709, "structure_is_from": "the Materials Project"}, {"formula": "Y", "share_of_atoms": 0.273}, {"formula": "YCo", "space_group": "R-3m", "share_of_atoms": 0.182, "formation_energy_eV_per_atom": -0.116, "structure_is_from": "the Materials Project"}], "energy_above_that_mixture_meV_per_atom": 41}, "structure": {"cell": {"a": 17.503, "b": 5.155, "c": 6.79, "beta": 106.5}, "sites": [["Y", "4i", 0.09, 0, 0.4396], ["Y", "4i", 0.1617, 0, 0.9671], ["Y", "4i", 0.2997, 0, 0.6886], ["Y", "4i", 0.47, 0, 0.2101], ["Co", "2a", 0, 0, 0], ["Au", "4i", 0.3129, 0, 0.2798]], "relaxed_in": "r²SCAN", "before_relaxation": {"source": "a guess, made by putting other elements into a known structure and scaling its cell", "space_group": "C2/m", "cell": {"a": 17.277, "b": 5.197, "c": 6.835, "beta": 108.84}, "sites": [["Y", "4i", 0.0929, 0, 0.4371], ["Y", "4i", 0.1647, 0, 0.9703], ["Y", "4i", 0.3033, 0, 0.6932], ["Y", "4i", 0.4707, 0, 0.2071], ["Co", "2a", 0, 0, 0], ["Au", "4i", 0.3179, 0, 0.2925]]}}, "notes_on_the_results": {"notes": ["The magnetic order is undecided, since the lowest states are too close to rank with confidence."]}, "run_times": {"relaxation_and_ground_state": ["The learned potential PET-OMat, first guess at the structure, which DFT may not use (11 atoms): 14 s on 4 vCPUs (AMD EPYC).", "Our DFT code, r²SCAN single point (11 atoms, 36 k-points, spin-polarised): 23 s on 4 vCPUs (AMD EPYC).", "Our DFT code, r²SCAN single point, 14 runs: from 8 s (11 atoms, 200 k-points, light settings) to 2.3 min (44 atoms, 80 k-points, spin-polarised) on 16 vCPUs (AMD EPYC), summing to 12 min.", "Our DFT code, r²SCAN relaxation, 2 runs (spin-polarised): 44 s (11 atoms, 144 k-points, 6 steps) and 47 s (22 atoms, 72 k-points, 4 steps) on 16 vCPUs (AMD EPYC).", "Our DFT code, r²SCAN single point with band energies (22 atoms, 160 k-points, bands at 128 k-points, spin-polarised): 2.0 min on 16 vCPUs (AMD EPYC).", "Our DFT code, r²SCAN single point with density of states (22 atoms, 36 k-points, 288-point k-mesh for the density of states, spin-polarised): 63 s on 16 vCPUs (AMD EPYC).", "Our DFT code, r²SCAN+SOC single point with density of states (22 atoms, 36 k-points, 288-point k-mesh for the density of states): 3.9 min on 16 vCPUs (AMD EPYC).", "Together these used 5.5 vCPU-hours."]}}